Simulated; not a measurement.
{"formula": "Cr2(PO4)(P2O7)", "space_group": "C2/c", "property": "refractive index and optical absorption", "method": {"name": "r²SCAN+U by independent particles, moved to HSE06's gap, without excitons, local fields, phonons or spin–orbit coupling", "program": "dft"}, "notes": ["Those differ slightly, which adds to the error of any difference between the runs, and can by itself fail a check.", "HSE06 can hold up moments and open a false gap in a compound that is really a metal, as many with one d electron or a mixed valence are.", "Coordinates of k are in the reciprocal axes of the conventional cell.", "The remaining notes are on the crystal's structure and ground state.", "In our tests on oxides, the gap in r²SCAN with a U missed measured ones by 0.5 eV on average, and was about as often too wide as too narrow.", "r²SCAN+U can choose the wrong magnetic order, or give one to a crystal that really has none."], "caution": "Some of these results are doubtful; see the notes after them.", "structure": {"cell": {"a": 11.436, "b": 8.37, "c": 8.713, "beta": 113.72}, "sites": [["Cr", "8f", 0.1259, 0.2392, 0.0391], ["P", "4e", 0, 0.0426, 0.25], ["P", "8f", 0.1097, 0.4364, 0.7099], ["O", "4e", 0, 0.4796, 0.25], ["O", "8f", 0.0446, 0.3232, 0.5652], ["O", "8f", 0.0769, 0.056, 0.9047], ["O", "8f", 0.0949, 0.1474, 0.2122], ["O", "8f", 0.1856, 0.4329, 0.1754], ["O", "8f", 0.1901, 0.3417, 0.8718]], "relaxed_in": "r²SCAN+U (U = 1 eV on Cr)", "starting_structure": "a calculated one from the Materials Project"}, "values": {"refractive_index_at_589_nm": null, "onset_of_direct_absorption_at_1_per_μm_eV": null}, "ground_state": {"method": "r²SCAN+U", "program": "dft", "energy_above_hull_meV_per_atom": 12, "magnetic_order": "ferromagnetic", "kind_of_order_is_decided_in_this_method": false}, "notes_on_the_results": {"notes": ["The unshifted direct gap is under 0.15 eV. The dipoles grow as one over that gap, and a shift doesn't shrink them, so the absorption near the edge can be far too high. So none of the figures in these notes is given as a value.", "Optical spectrum by independent particles, in the DFT code with r²SCAN+U, without excitons, local fields, phonons or spin–orbit coupling. Every transition is moved up by 0.36 eV, which makes the least direct gap 0.49 eV, as in HSE06. The band gap in HSE06 is 0.45 eV, and without phonons nothing is absorbed between the two.", "The transition across r²SCAN+U's least direct gap, at a point near k = (0.69, 0, 0.15), is weak: its Kane energy 2|p|²/m is 0.03 eV, as a mean over polarisations. No transition at that point up to 3.0 eV higher has a mean Kane energy of 1 eV.", "Averaged over polarisations, absorption reaches 1 per μm (10⁴ cm⁻¹) at 0.49 eV, which is 0.04 eV above the band gap of 0.45 eV, and 10 per μm at 0.71 eV. At 589 nm (2.10 eV) it is 1.3 per μm.", "The polarisations' onsets lie close together: their spread, from where one reaches 1 per μm to where all do, is 0.03 eV.", "Up to 7 eV, the mean ε₂ has a peak of 8.9 at 0.7 eV.", "With the ions held, the mean permittivity is 8.69 in the static limit, for a long-wave index of 2.95 and a birefringence of 0.932. At 589 nm the mean refractive index is 1.44 (1.36 along b, 1.39 at 7° from c and 1.57 nearly perpendicular to the bc plane), with a birefringence of 0.218. That photon's energy lies above the direct gap, so the index there is the real part of a complex one, and can change fast with the wavelength. The mean index rises by 0.4702 from 656 to 486 nm, for an Abbe number of 0.9, which doesn't count, since the crystal absorbs at or near those wavelengths.", "Sunlight (AM1.5G) offers 66.8 mA/cm² above the band gap of 0.45 eV, of which a film 500 nm thick on a mirror, with no reflection at its front, absorbs 62.6. With only the radiative loss of a perfect absorber with that gap, the film's efficiency would be 11.6%.", "The shift exceeds the gap that it corrects, so the strength of the absorption near the edge is uncertain. In a magnet one shift for all transitions is crude, and those within an ion's own shell, which colour many such crystals, are missing.", "The remaining notes are on the crystal's structure and ground state.", "The magnetic order is undecided, since the lowest states are too close to rank with confidence."], "on_the_method": {"known_error": "Our tests don't cover a spectrum that fails its checks."}}, "run_times": {"this_property": ["HSE06 single point with band energies, 2 runs (32 atoms, 18 k-points, spin-polarised): 62 s (bands at 5 k-points) and 69 s (bands at 8 k-points) on 16 vCPUs (AMD EPYC).", "PBEsol+U single point, 2 runs (32 atoms, 9 k-points, spin-polarised): 6 to 7 s each on 4 vCPUs.", "PBEsol+U search for the lowest filling of the orbitals (32 atoms, 9 k-points, spin-polarised, light settings): 87 s on 4 vCPUs (Intel Xeon Platinum 8488C).", "HSE06 single point with band energies (32 atoms, 18 k-points, bands at 8 k-points, spin-polarised): 5.6 min on 16 vCPUs (AMD EPYC).", "r²SCAN+U single point with independent-particle optics, 2 runs (32 atoms, 288 k-points, spin-polarised): 3.1 min (1 k-point for the optics, 57 empty bands) and 71 min (107 empty bands) on 16 vCPUs (AMD EPYC).", "Together these used 22 vCPU-hours."]}}